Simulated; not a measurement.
{"material": "amorphous SiO₂/largely crystalline HfO₂ with an oxide layer of Ra", "family": "dipole layers between amorphous silica and largely crystalline hafnia", "design": {"dopant": "Ra", "codopant": null, "share": 50}, "added_cations_1e14_per_cm2": {"Ra": 7.26}, "method": "Learned potentials made this structure. NEP89 quenched the two films, and PET-MAD relaxed them, and then, with every mass set to 25 u, melted the middle of the stack at 5000 K, held it at 3200 K for 4.5 ps, cooled it to 1400 K in 9 ps and then to 100 K, and relaxed it. r²SCAN at 500 eV (PAW, Γ point, dipole correction) then relaxed it for up to 12 steps, towards 0.12 eV/Å. Atoms tagged 0 stayed where the potentials put them, and those tagged 2 moved as one body. The undoped stacks' and crystalline oxides' values were calculated beforehand in the DFT code, with the same PAW files. A threshold shift is the vacuum step of a blank, which is the same stack with a layer of HfO₂, less this stack's.", "check_against_measurements": "This method missed its check: for six elements, differences between mean shifts were 0.32 V off, where 0.25 was allowed and predicting no change gives 0.44. That supports a large change's direction, and not its size. The other quantities are unchecked. No measured shift was compared for Ra.", "limits": "There is no silicon channel, gate metal or fixed charge, and the layer was put at the interface by hand. The potentials have no explicit long-range electrostatics. PET-MAD's energies favour large dipoles more than r²SCAN's do, so it probably exaggerates differences between layers. The slab's free faces can set its gap. The melt's height is fixed by an assumed volume for each oxide, which the added thickness mostly repeats.", "note": "This is one small glass. Its step scatters from glass to glass by 0.6 to 1.2 V, depending on the layer, so only the mean of many is a prediction. A state's shares are as the DFT code divides it among the atoms, and another division would give other shares.", "zero_of_the_shifts": "The blank only adds HfO₂ to HfO₂, which should shift nothing, yet its vacuum step lies 0.26 ± 0.05 V from that of the stack with no layer, for an unknown cause. So the zero of these shifts is unsure by about that much, and those from the blank were mostly more negative than the measured ones.", "threshold_shift_of_all_cells_V": {"mean": -1.057, "standard_error": 0.083, "cells": 127, "mean_from_the_stack_with_no_layer": -0.793}, "r2SCAN": {"vacuum_step_hafnia_less_silica_eV": -0.241, "slab_gap_eV": 4.122, "highest_filled_state_shares": {"O": 0.93, "Si": 0.0, "Hf": 0.02, "Ra": 0.04}, "lowest_empty_state_shares": {"O": 0.68, "Si": 0.21, "Hf": 0.03, "Ra": 0.08}, "threshold_shift_V": -0.527, "largest_force_left_eV_per_angstrom": 0.11, "dopants": {"Ra": {"effective_coordination_number": 6.04, "oxygen_bond_angstrom": 2.815, "share_of_its_oxygens_on_Si": 0.36, "share_of_its_oxygens_on_Hf": 0.72}}, "Si_O_Si_bridges": 44, "oxygens_on_one_Si": 8, "O_O_bonds": 0}, "structure_from_the_learned_potentials": {"cell_angstrom": [10.5, 10.5, 30.0], "elements": "O Si Si O O Si Si O O Si O O O O O O Si Si O O O O O Si O O O O O Si O O Si Si Si O O O O O Si O Si O O Si O Si O O O O O O Si Si Si O Si O Si O O O O O Si Si Si O O O O O Hf O O O O O Hf O Hf O Hf O O O O Hf O O O O O Hf O Hf Hf O Hf O O Hf Hf O O O O Hf O O Hf O O Hf Hf O Hf Hf O Hf Hf O O O Hf O O O O Hf O Hf O O Hf Hf O O O O O O Ra Ra O O O O Ra O O Ra O Ra Ra Ra Ra O", "tags": "1000100101101101111100110000111110100111001011001001100111001011001001112222122121212212112222211222212112121122122112121111112121122112221111111111111111111111", "positions_angstrom": [[1.675, 2.018, 10.754], [0.858, 0.258, 6.527], [0.683, 7.931, 6.179], [0.767, 7.976, 7.809], [5.964, 2.697, 15.755], [5.648, 7.048, 6.433], [1.409, 3.101, 6.592], [6.362, 5.083, 14.313], [6.904, 7.275, 5.381], [1.118, 1.098, 11.961], [2.798, 7.918, 12.525], [8.52, 2.298, 8.054], [5.514, 0.968, 11.338], [7.817, 10.006, 11.34], [2.857, 6.079, 7.899], [2.155, 10.369, 12.222], [3.404, 6.38, 12.209], [7.123, 0.947, 11.729], [9.928, 9.441, 9.621], [1.786, 8.706, 10.13], [10.346, 3.455, 6.334], [1.143, 9.414, 5.645], [9.779, 6.644, 14.055], [9.387, 9.666, 11.132], [4.306, 6.373, 5.778], [8.108, 4.556, 6.833], [7.948, 8.412, 7.466], [8.141, 2.042, 5.581], [6.158, 7.753, 14.59], [8.112, 2.962, 9.473], [9.782, 5.894, 11.441], [3.168, 3.975, 9.756], [9.228, 6.889, 12.589], [8.178, 8.204, 5.845], [4.818, 0.212, 10.068], [1.36, 10.481, 8.05], [1.685, 6.778, 5.651], [3.773, 1.308, 9.373], [5.968, 9.908, 9.258], [3.136, 6.315, 10.591], [8.206, 0.493, 6.135], [6.148, 6.028, 7.582], [6.295, 6.519, 13.551], [6.993, 0.261, 7.23], [2.746, 5.307, 13.165], [2.675, 9.069, 11.396], [1.627, 2.932, 8.179], [8.802, 3.104, 6.658], [10.158, 0.491, 11.701], [5.395, 8.51, 7.163], [6.852, 3.969, 9.084], [9.422, 3.748, 10.021], [4.092, 9.467, 10.802], [9.749, 0.4, 6.649], [2.838, 5.842, 6.305], [2.579, 2.484, 9.455], [9.801, 5.321, 9.935], [0.844, 5.45, 9.433], [6.639, 9.308, 7.898], [1.596, 1.596, 5.959], [1.364, 1.382, 14.961], [2.412, 4.269, 6.019], [7.601, 6.782, 12.581], [7.727, 1.99, 10.658], [9.667, 7.594, 5.656], [8.064, 9.692, 5.14], [2.481, 5.452, 9.378], [0.899, 9.18, 8.9], [7.376, 5.182, 8.15], [8.596, 5.95, 8.993], [7.251, 1.314, 13.259], [1.034, 1.838, 13.395], [4.588, 6.602, 23.049], [4.258, 8.351, 24.86], [3.11, 10.101, 24.434], [7.067, 4.852, 24.813], [3.164, 8.546, 16.835], [9.511, 8.354, 24.857], [7.11, 10.105, 22.854], [0.835, 6.619, 18.842], [0.446, 1.352, 23.327], [5.015, 6.486, 12.482], [5.703, 4.851, 23.335], [5.64, 0.012, 19.197], [3.113, 3.101, 24.431], [1.815, 4.857, 24.81], [3.609, 3.717, 20.163], [7.116, 6.596, 22.852], [5.855, 1.517, 21.279], [4.686, 8.951, 18.259], [4.586, 3.102, 23.041], [4.584, 10.104, 23.049], [9.837, 6.605, 23.044], [1.814, 1.352, 24.8], [9.51, 4.857, 24.86], [1.727, 10.135, 20.713], [5.862, 8.375, 21.26], [8.366, 6.602, 24.437], [5.701, 1.354, 23.338], [9.508, 1.347, 24.855], [8.364, 3.103, 24.442], [6.5, 2.678, 18.889], [1.86, 3.106, 22.847], [1.763, 3.017, 20.74], [10.004, 8.068, 19.395], [7.116, 3.102, 22.856], [9.057, 3.618, 19.947], [9.836, 3.106, 23.052], [3.051, 1.182, 20.611], [2.461, 2.744, 17.128], [9.83, 10.102, 23.039], [7.069, 8.351, 24.806], [4.594, 2.04, 19.77], [1.86, 10.099, 22.846], [1.865, 6.601, 22.847], [7.431, 3.009, 20.739], [6.965, 10.183, 20.757], [4.255, 1.356, 24.859], [6.201, 1.362, 17.129], [3.112, 6.601, 24.435], [9.655, 4.711, 17.132], [10.178, 4.943, 18.966], [6.965, 6.821, 20.525], [10.194, 8.485, 17.265], [5.658, 7.277, 18.861], [0.806, 4.732, 21.104], [0.451, 4.856, 23.332], [5.567, 9.961, 16.68], [1.817, 8.354, 24.804], [1.247, 3.426, 18.731], [0.628, 8.365, 21.15], [8.364, 10.101, 24.436], [7.067, 1.356, 24.814], [1.458, 9.553, 17.31], [6.347, 4.927, 20.951], [4.257, 4.847, 24.854], [0.45, 8.355, 23.329], [5.699, 8.353, 23.335], [8.164, 8.752, 20.039], [8.722, 6.349, 19.592], [3.213, 4.479, 16.536], [0.614, 1.357, 21.164], [8.267, 1.14, 20.562], [3.037, 9.115, 19.439], [2.94, 6.422, 20.448], [8.492, 3.214, 14.625], [8.037, 1.011, 16.49], [1.82, 0.886, 17.736], [4.217, 1.989, 17.804], [0.937, 10.348, 15.372], [4.399, 3.255, 13.516], [2.96, 1.622, 15.218], [9.684, 8.415, 12.115], [1.2, 6.032, 15.691], [0.697, 2.557, 15.867], [4.284, 9.579, 14.49], [5.688, 5.064, 17.087], [8.52, 9.198, 15.18], [9.688, 1.546, 18.358], [0.435, 9.879, 19.169]]}, "structure_after_r2SCAN": {"cell_angstrom": [10.5, 10.5, 30.0], "elements": "O Si Si O O Si Si O O Si O O O O O O Si Si O O O O O Si O O O O O Si O O Si Si Si O O O O O Si O Si O O Si O Si O O O O O O Si Si Si O Si O Si O O O O O Si Si Si O O O O O Hf O O O O O Hf O Hf O Hf O O O O Hf O O O O O Hf O Hf Hf O Hf O O Hf Hf O O O O Hf O O Hf O O Hf Hf O Hf Hf O Hf Hf O O O Hf O O O O Hf O Hf O O Hf Hf O O O O O O Ra Ra O O O O Ra O O Ra O Ra Ra Ra Ra O", "tags": "1000100101101101111100110000111110100111001011001001100111001011001001112222122121212212112222211222212112121122122112121111112121122112221111111111111111111111", "positions_angstrom": [[1.721, 2.092, 10.663], [0.858, 0.258, 6.527], [0.683, 7.931, 6.179], [0.767, 7.976, 7.809], [6.366, 3.149, 15.525], [5.648, 7.048, 6.433], [1.409, 3.101, 6.592], [6.651, 5.444, 14.055], [6.904, 7.275, 5.381], [1.095, 1.232, 11.866], [2.838, 8.05, 12.518], [8.52, 2.298, 8.054], [5.566, 1.01, 11.317], [7.841, 10.056, 11.186], [2.857, 6.079, 7.899], [2.097, 10.489, 12.196], [3.459, 6.538, 12.13], [7.176, 0.958, 11.72], [9.903, 9.417, 9.538], [1.766, 8.758, 10.149], [10.346, 3.455, 6.334], [1.143, 9.414, 5.645], [9.676, 6.664, 13.917], [9.417, 9.753, 11.046], [4.306, 6.373, 5.778], [8.108, 4.556, 6.833], [7.948, 8.412, 7.466], [8.141, 2.042, 5.581], [6.286, 8.076, 14.319], [8.134, 2.989, 9.481], [9.845, 6.098, 11.307], [3.22, 4.041, 9.699], [9.238, 7.074, 12.457], [8.178, 8.204, 5.845], [4.845, 0.28, 10.052], [1.36, 10.481, 8.05], [1.685, 6.778, 5.651], [3.853, 1.399, 9.316], [5.948, 9.911, 9.236], [3.138, 6.437, 10.52], [8.206, 0.493, 6.135], [6.148, 6.028, 7.582], [6.42, 6.844, 13.299], [6.993, 0.261, 7.23], [2.802, 5.449, 13.045], [2.644, 9.19, 11.404], [1.627, 2.932, 8.179], [8.802, 3.104, 6.658], [10.166, 0.631, 11.474], [5.395, 8.51, 7.163], [6.852, 3.969, 9.084], [9.424, 3.821, 10.009], [4.051, 9.59, 10.783], [9.749, 0.4, 6.649], [2.838, 5.842, 6.305], [2.642, 2.548, 9.417], [9.823, 5.39, 9.879], [0.864, 5.444, 9.368], [6.639, 9.308, 7.898], [1.596, 1.596, 5.959], [1.569, 1.752, 14.724], [2.412, 4.269, 6.019], [7.632, 7.125, 12.22], [7.753, 2.072, 10.697], [9.667, 7.594, 5.656], [8.064, 9.692, 5.14], [2.494, 5.498, 9.382], [0.899, 9.18, 8.9], [7.376, 5.182, 8.15], [8.602, 5.976, 8.931], [7.343, 1.22, 13.261], [0.949, 2.084, 13.215], [5.018, 7.172, 22.736], [4.688, 8.921, 24.547], [3.54, 10.672, 24.121], [7.497, 5.422, 24.5], [3.509, 9.005, 16.567], [9.941, 8.924, 24.544], [7.54, 10.675, 22.541], [1.23, 7.142, 18.549], [0.876, 1.922, 23.014], [5.07, 6.663, 12.328], [6.133, 5.421, 23.022], [6.045, 0.561, 18.842], [3.543, 3.671, 24.118], [2.245, 5.427, 24.497], [4.01, 4.316, 19.911], [7.546, 7.166, 22.539], [6.225, 2.064, 20.973], [5.042, 9.468, 17.946], [5.016, 3.672, 22.728], [5.014, 10.674, 22.736], [10.267, 7.175, 22.731], [2.244, 1.922, 24.487], [9.94, 5.427, 24.547], [2.135, 10.684, 20.386], [6.251, 8.93, 20.953], [8.796, 7.172, 24.124], [6.131, 1.924, 23.026], [9.938, 1.918, 24.542], [8.794, 3.673, 24.129], [6.894, 3.242, 18.598], [2.29, 3.676, 22.534], [2.168, 3.582, 20.426], [10.391, 8.581, 19.109], [7.546, 3.672, 22.543], [9.49, 4.151, 19.722], [10.266, 3.676, 22.739], [3.435, 1.756, 20.244], [2.786, 3.211, 16.794], [10.26, 10.672, 22.726], [7.499, 8.921, 24.493], [4.979, 2.659, 19.472], [2.29, 10.669, 22.534], [2.295, 7.171, 22.534], [7.83, 3.563, 20.424], [7.34, 10.732, 20.43], [4.685, 1.926, 24.547], [6.568, 1.815, 16.896], [3.542, 7.171, 24.122], [9.991, 5.139, 16.902], [10.571, 5.476, 18.702], [7.334, 7.382, 20.167], [10.477, 8.959, 17.03], [6.036, 7.793, 18.526], [1.219, 5.291, 20.805], [0.881, 5.426, 23.02], [5.901, 10.452, 16.348], [2.247, 8.924, 24.491], [1.67, 3.945, 18.414], [1.04, 8.932, 20.866], [8.794, 10.671, 24.123], [7.497, 1.926, 24.502], [1.782, 9.981, 16.992], [6.735, 5.495, 20.675], [4.687, 5.418, 24.542], [0.88, 8.925, 23.016], [6.129, 8.923, 23.022], [8.529, 9.282, 19.714], [9.123, 6.874, 19.329], [3.503, 4.857, 16.016], [1.028, 1.914, 20.859], [8.632, 1.685, 20.288], [3.497, 9.649, 19.219], [3.368, 7.014, 20.189], [8.845, 3.709, 14.566], [8.388, 1.425, 16.341], [2.289, 1.29, 17.362], [4.574, 2.615, 17.521], [1.181, 10.714, 15.129], [4.777, 3.649, 13.426], [3.169, 2.011, 14.794], [9.809, 8.601, 12.111], [1.406, 6.456, 15.381], [0.957, 2.94, 15.641], [4.559, 10.036, 14.182], [5.947, 5.507, 16.74], [8.613, 9.611, 15.072], [10.107, 2.07, 18.108], [0.858, 10.383, 18.858]]}, "run_times": ["melt and quench of 2 cells with the learned potential PET-MAD, 64 runs (160 atoms): 1,939 to 7,159 s each on 4 vCPUs (AMD EPYC, Intel Xeon).", "r²SCAN relaxation, 127 runs (160 atoms): 325 to 2,593 s each on 16 vCPUs (AMD EPYC, Intel Xeon).", "HSE06 single point, 4 runs (160 atoms): 514 to 801 s each on 16 vCPUs (AMD EPYC, Intel Xeon)."]}